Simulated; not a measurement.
{"formula": "CaAl2Si2O8", "space_group": "P2_1", "property": "electronic permittivity and Born charges", "method": {"name": "HSE06 perturbation theory, with the ions held, on the structure from r²SCAN", "program": "dft", "known_error": "In our tests of HSE06 on 19 crystals without moments, the electronic permittivity was typically 2% from the measured one, and at worst 35% too low."}, "notes": ["The indices and the reflectance, at normal incidence, hold well below the gap and above the vibrations, and the polarisability is by Clausius and Mossotti's relation. A single permittivity is a mean over directions, and the single index and the reflectance follow from the mean electronic permittivity. The principal indices are listed lowest first, and the birefringence is their spread.", "Tensors have x along a and y in the plane of a and b, and a Born tensor is that of the atom at its site's listed position, with a row for each direction of the field. An element's sites are numbered in the structure's order.", "The structure's stability wasn't tested in HSE06.", "The remaining notes are on the crystal's structure and ground state.", "The gap in r²SCAN is typically 20 to 30% too narrow, by our tests."], "structure": {"cell": {"a": 4.85, "b": 8.586, "c": 8.233, "beta": 90.25}, "sites": [["Ca", "2a", 0.1368, 0, 0.2501], ["Al", "2a", 0.1006, 0.6681, 0.4356], ["Al", "2a", 0.3988, 0.3711, 0.0708], ["Si", "2a", 0.0949, 0.6824, 0.0486], ["Si", "2a", 0.3894, 0.3587, 0.4494], ["O", "2a", 0.0023, 0.1725, 0.7655], ["O", "2a", 0.1728, 0.2106, 0.0681], ["O", "2a", 0.1895, 0.2054, 0.442], ["O", "2a", 0.2186, 0.5003, 0.5379], ["O", "2a", 0.2318, 0.5263, 0.9701], ["O", "2a", 0.3046, 0.8309, 0.0418], ["O", "2a", 0.339, 0.8228, 0.4405], ["O", "2a", 0.4758, 0.411, 0.2704]], "relaxed_in": "r²SCAN", "starting_structure": "a calculated one from the Open Quantum Materials Database"}, "values": {"electronic_permittivity": 2.42, "refractive_index": 1.56, "principal_refractive_indices": [1.536, 1.566, 1.568], "birefringence": 0.032, "reflectance_below_the_gap": 0.047, "electronic_polarisability_Å3_per_formula_unit": 13.2, "electronic_permittivity_tensor": [[2.36, 0, 0.01], [0, 2.46, 0], [0.01, 0, 2.45]], "born_charges_e": [{"site": "Ca", "mean": 2.38, "tensor": [[1.94, -0.19, 0.05], [-0.08, 2.5, 0], [0.02, -0.02, 2.69]]}, {"site": "Al1", "mean": 2.66, "tensor": [[2.59, 0.07, -0.21], [-0.14, 2.71, -0.16], [-0.01, -0.01, 2.67]]}, {"site": "Al2", "mean": 2.69, "tensor": [[2.76, 0.01, -0.18], [-0.14, 2.64, -0.05], [-0.03, 0.17, 2.67]]}, {"site": "Si1", "mean": 3.02, "tensor": [[2.87, 0.13, 0.23], [-0.05, 3.09, 0.21], [0.08, 0.01, 3.11]]}, {"site": "Si2", "mean": 3.09, "tensor": [[3.16, 0.02, 0.22], [-0.05, 3.06, 0.02], [0.07, -0.18, 3.05]]}, {"site": "O1", "mean": -1.7, "tensor": [[-1.18, 0.02, 0.05], [-0.02, -1.32, 0], [0.06, -0.03, -2.59]]}, {"site": "O2", "mean": -1.73, "tensor": [[-1.89, -0.38, -0.42], [-0.39, -1.73, 0.11], [-0.44, 0.04, -1.58]]}, {"site": "O3", "mean": -1.75, "tensor": [[-1.84, -0.52, 0.22], [-0.55, -1.95, -0.14], [0.23, -0.09, -1.47]]}, {"site": "O4", "mean": -1.75, "tensor": [[-1.59, 0.37, 0.26], [0.49, -2.11, -0.07], [0.27, -0.06, -1.54]]}, {"site": "O5", "mean": -1.73, "tensor": [[-1.52, 0.36, -0.11], [0.47, -2.17, -0.12], [-0.13, -0.1, -1.49]]}, {"site": "O6", "mean": -1.75, "tensor": [[-1.96, -0.47, 0.38], [-0.43, -1.82, -0.07], [0.39, 0.01, -1.47]]}, {"site": "O7", "mean": -1.76, "tensor": [[-2.11, -0.35, -0.56], [-0.31, -1.63, 0.03], [-0.58, -0.04, -1.55]]}, {"site": "O8", "mean": -1.67, "tensor": [[-1.23, 0, 0.07], [0.02, -1.27, 0.08], [0.08, 0.09, -2.52]]}]}, "measured": ["Measured: refractive index 1.581 (svyatoslavite, at 589 nm, greatest principal value).", "Measured on CaAl2(SiO4)2 (P-1): size of the birefringence 0.01334 (at 589 nm, universal stage).", "Measured on CaAl2Si2O8 (anorthite, P-1): size of the birefringence 0.013 (at 589 nm, approximate value)."], "ground_state": {"method": "r²SCAN", "program": "dft", "energy_above_hull_meV_per_atom": 4, "magnetic_order": "none"}, "run_times": {"this_property": ["HSE06 single point (26 atoms, 12 k-points): 16 s on 16 vCPUs (AMD EPYC).", "HSE06 DFPT permittivity and Born charges with their ground state (26 atoms, 12 k-points, further k-points of its own for the field's response): 58 s on 16 vCPUs (AMD EPYC).", "Together these used 20 vCPU-minutes."]}}